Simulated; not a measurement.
{"material": "amorphous Si₇₀La₃₀ oxide", "family": "silicate glasses and oxynitrides", "design": {"base": "Si", "second": "La", "second_percent": 30, "third": null, "third_percent": 0, "fourth": null, "fourth_percent": 0, "nitrogen": 0}, "nominal_atomic_percent": {"La": 10.53, "O": 64.91, "Si": 24.56}, "method": "One cell of this glass, which learned potentials quenched from the melt and DFT then relaxed. One cell's values scatter about the glass's. Springs kept the hot anions from pairing. So fast a quench leaves more disorder than a real glass has, and the composition may really crystallise or unmix. VASP then calculated the cells in r²SCAN+rVV10 at one k-point, without spin. A cell counts as relaxed if no force is over 0.15 eV/Å. A learned potential proposes how the ions follow a strain or a field, and directions in which it slides are pinned. That can leave one cell's modulus a fifth too high. The moduli are Voigt's averages, an upper bound. Neighbours are counted within 1.32 times the cation's usual distance to its three nearest anions, and their means are over the cations. The mean bond length averages each kind of bond's median. The formation energy is from the elements' crystals and molecules, whose runs had their own cutoff and k-meshes, with no correction. The electrons' responses are plain r²SCAN's. The spectrum is of independent electrons on a finer mesh, with the empty bands raised by HSE06's shift. Tauc's line is fitted where α is 30,000 to 200,000 per cm, and no gap is given where it ends well below the cells' lowest transitions. The index is at 633 nm, from ε∞ in a finite field, with that spectrum's dispersion.", "check_against_measurements": {"summary": "Against measurements on dense films and bulk glasses of oxides and oxynitrides, this method's mean error, and its root-mean-square error in a change, were: density 1% low and 5% (45 cases); Young's modulus 18% low and 21% (29 cases); index 1% high and 3% (34 cases); dielectric constant κ 3% low and 37% (76 cases); Tauc gap 13% low and 23% (31 cases, and 1 with no value). Over amorphous materials of all sorts, they were 1% high and 2% for 50 bond lengths, and 1% high and 13% for 53 coordination numbers. No formation energy or thermal conductivity was compared.", "properties": {"density": {"bar": "met", "least_change_taken_as_resolved": "12%"}, "Young's modulus": {"bar": "missed, with an error in a change of 21% (23% among films), against a bar of 11% and 64% for predicting no change", "least_change_taken_as_resolved": "26%"}, "refractive index": {"bar": "missed, with an error in a change of 4.1% among films, against a bar of 3.5% and 19% for predicting no change", "least_change_taken_as_resolved": "7%"}, "dielectric constant κ": {"bar": "missed, with an error in a change of 37% (45% among films), against a bar of 15% and 90% for predicting no change", "least_change_taken_as_resolved": "57%"}, "Tauc gap": {"bar": "missed, with an error in a change of 23%, against a bar of 9% and 39% for predicting no change", "least_change_taken_as_resolved": "26%"}, "mean bond length": {"bar": "missed, with an error in a change of 2.7% among films, against a bar of 2% and 22% for predicting no change", "least_change_taken_as_resolved": "4%"}, "mean coordination number": {"bar": "missed, with an error in a change of 13% (15% among films), against a bar of 10% and 69% for predicting no change", "least_change_taken_as_resolved": "17%"}}}, "known_limit": "In the comparison with measurements, five of nine films with much La or Zr had a calculated κ of 1.6 to 1.8 times the measured one, though two of LaLuO₃ had a third too little. So a rise in κ that comes from adding either may not be real.", "atoms_in_the_cell": {"La": 10, "O": 63, "Si": 24}, "density_g_per_cm3": 3.748, "youngs_modulus_gpa": 69.044, "mean_coordination": 5.088, "mean_bond_length_angstrom": 2.033, "formation_energy_ev_per_atom": -3.216, "static_dielectric_constant": 10.466, "refractive_index": 1.685, "tauc_gap_ev": 6.305, "bulk_modulus_gpa": 49.996, "shear_modulus_gpa": 27.186, "electronic_dielectric_constant": 2.797, "hse06_gap_between_levels_at_gamma_ev": 6.065, "failures": [], "structure_from_the_learned_potential": {"cubic_cell_side_angstrom": 11.127, "positions_angstrom": {"La": [[10.68, 5.248, 8.652], [11.11, 9.074, 9.082], [9.365, 11.044, 0.891], [6.701, 7.504, 8.155], [5.524, 10.224, 10.906], [2.632, 6.656, 6.26], [7.598, 5.228, 2.164], [10.667, 0.758, 6.471], [3.741, 5.204, 9.884], [1.228, 1.601, 10.598]], "O": [[4.007, 10.308, 4.052], [0.19, 1.25, 1.839], [7.232, 9.76, 7.329], [4.233, 2.468, 2.044], [2.957, 1.929, 8.147], [10.244, 9.266, 6.878], [1.06, 2.562, 6.359], [10.506, 8.146, 4.529], [0.219, 6.896, 6.826], [2.213, 8.139, 8.331], [4.458, 8.163, 7.078], [7.067, 0.09, 9.566], [1.819, 8.807, 4.24], [4.423, 5.532, 5.552], [1.151, 0.071, 8.296], [7.754, 3.087, 0.517], [5.704, 4.547, 11.044], [3.439, 0.613, 0.214], [7.034, 5.426, 5.055], [8.81, 7.042, 6.177], [9.557, 4.486, 10.375], [7.892, 5.108, 7.422], [3.949, 7.847, 3.164], [9.548, 10.946, 8.678], [4.612, 8.263, 9.661], [2.424, 4.622, 7.676], [9.89, 4.406, 6.291], [0.7, 3.115, 8.871], [1.367, 5.754, 10.375], [3.698, 10.419, 8.569], [9.611, 8.969, 11.054], [0.053, 9.461, 2.343], [5.962, 3.559, 6.542], [5.554, 5.415, 8.387], [9.914, 3.518, 1.706], [3.238, 6.501, 0.925], [0.814, 5.078, 4.482], [0.075, 10.787, 4.644], [6.901, 3.195, 9.052], [9.926, 1.843, 10.734], [5.553, 6.052, 2.292], [7.292, 10.368, 4.601], [7.155, 8.359, 10.246], [5.371, 0.166, 6.116], [1.308, 3.481, 2.462], [3.131, 3.174, 10.902], [9.269, 5.219, 4.215], [5.565, 1.91, 10.954], [6.156, 1.23, 3.38], [8.417, 6.724, 0.821], [0.878, 6.028, 1.963], [2.774, 0.043, 6.232], [3.074, 5.379, 3.227], [5.586, 3.69, 3.917], [1.189, 8.083, 0.339], [7.915, 0.805, 6.861], [6.877, 10.388, 1.77], [9.26, 7.176, 9.298], [3.906, 1.751, 4.572], [8.722, 0.657, 2.93], [0.706, 10.486, 11.102], [10.542, 2.823, 4.12], [2.609, 9.68, 1.862]], "Si": [[0.265, 9.376, 3.975], [2.672, 0.339, 7.832], [11.025, 2.621, 2.547], [1.539, 4.97, 3.009], [3.709, 8.743, 8.404], [4.066, 2.06, 0.483], [8.006, 10.994, 8.311], [6.913, 10.834, 6.087], [1.81, 3.097, 7.664], [4.957, 2.28, 3.452], [6.562, 4.258, 7.879], [1.156, 9.498, 1.142], [3.111, 9.195, 3.328], [8.51, 5.456, 5.822], [5.642, 4.577, 5.284], [6.475, 3.225, 10.632], [9.371, 3.225, 0.165], [4.016, 0.284, 5.238], [1.587, 6.55, 0.6], [7.262, 0.063, 3.135], [4.043, 6.417, 2.397], [10.521, 4.31, 4.785], [8.603, 7.748, 10.718], [10.247, 7.864, 6.117]]}}, "structure_relaxed_by_dft": {"cubic_cell_side_angstrom": 11.081, "positions_angstrom": {"La": [[10.701, 5.241, 8.631], [11.066, 9.062, 9.023], [9.254, 11.064, 0.817], [6.714, 7.441, 8.019], [5.474, 10.127, 10.862], [2.636, 6.645, 6.19], [7.615, 5.256, 2.186], [10.629, 0.797, 6.448], [3.781, 5.244, 9.884], [1.23, 1.605, 10.542]], "O": [[3.957, 10.272, 4.022], [0.172, 1.204, 1.808], [7.187, 9.775, 7.342], [4.168, 2.477, 2.024], [2.991, 1.941, 8.056], [10.172, 9.234, 6.834], [1.083, 2.618, 6.279], [10.349, 8.132, 4.467], [0.214, 6.853, 6.722], [2.181, 8.126, 8.249], [4.481, 8.115, 7.075], [7.137, 0.085, 9.637], [1.727, 8.804, 4.242], [4.453, 5.528, 5.519], [1.169, 0.101, 8.288], [7.753, 3.047, 0.543], [5.708, 4.522, 11.037], [3.438, 0.578, 0.21], [7.055, 5.341, 5.01], [8.744, 6.995, 6.177], [9.484, 4.527, 10.331], [7.865, 5.051, 7.393], [3.851, 7.772, 3.271], [9.548, 10.972, 8.598], [4.505, 8.189, 9.682], [2.436, 4.652, 7.645], [9.873, 4.327, 6.315], [0.719, 3.101, 8.796], [1.386, 5.697, 10.37], [3.719, 10.378, 8.526], [9.509, 9.0, 10.958], [11.068, 9.438, 2.311], [5.938, 3.504, 6.505], [5.541, 5.371, 8.353], [9.913, 3.517, 1.698], [3.229, 6.526, 0.965], [0.889, 4.999, 4.506], [11.066, 10.784, 4.602], [6.877, 3.145, 9.03], [9.92, 1.893, 10.641], [5.575, 6.113, 2.299], [7.272, 10.35, 4.604], [7.097, 8.242, 10.125], [5.32, 0.19, 6.09], [1.328, 3.405, 2.461], [3.148, 3.153, 10.805], [9.319, 5.181, 4.239], [5.57, 1.874, 10.944], [6.045, 1.175, 3.36], [8.421, 6.727, 0.816], [0.902, 5.975, 2.013], [2.727, 0.017, 6.198], [3.132, 5.261, 3.193], [5.567, 3.668, 3.87], [1.108, 8.025, 0.342], [7.843, 0.874, 6.865], [6.802, 10.277, 1.779], [9.288, 7.159, 9.24], [3.834, 1.776, 4.558], [8.614, 0.719, 2.862], [0.696, 10.443, 11.023], [10.498, 2.76, 4.116], [2.561, 9.597, 1.854]], "Si": [[0.175, 9.365, 3.942], [2.686, 0.345, 7.795], [10.984, 2.568, 2.543], [1.583, 4.885, 3.02], [3.69, 8.696, 8.381], [4.055, 2.036, 0.47], [7.987, 11.001, 8.304], [6.869, 10.837, 6.082], [1.846, 3.117, 7.6], [4.89, 2.273, 3.426], [6.538, 4.198, 7.849], [1.102, 9.455, 1.125], [3.039, 9.15, 3.34], [8.514, 5.388, 5.811], [5.64, 4.534, 5.247], [6.471, 3.192, 10.618], [9.351, 3.255, 0.16], [3.966, 0.3, 5.204], [1.577, 6.516, 0.638], [7.191, 0.051, 3.114], [4.045, 6.391, 2.427], [10.549, 4.23, 4.824], [8.57, 7.72, 10.636], [10.173, 7.832, 6.066]]}}, "run_times": ["melt and quench on the learned potential PET-MAD-S 1.6 (with VASP's single points, to correct its pressure), 6 runs (97 to 102 atoms): 3,868 to 13,700 s each on 4 vCPUs (AMD EPYC, Intel Xeon).", "r²SCAN+rVV10 relaxation in VASP, 6 runs (97 to 102 atoms): 293 to 856 s each on 16 vCPUs (AMD EPYC, Intel Xeon).", "r²SCAN response to a field in VASP, 4 runs (97 atoms): 994 to 2,770 s each on 16 vCPUs (AMD EPYC, Intel Xeon).", "r²SCAN+rVV10 force constants in VASP, 4 runs (97 atoms): 568 to 845 s each on 16 vCPUs (AMD EPYC, Intel Xeon).", "r²SCAN+rVV10 elastic constants in VASP, 6 runs (97 to 102 atoms): 1,039 to 2,807 s each on 16 vCPUs (AMD EPYC, Intel Xeon).", "HSE06 levels in VASP, 4 runs (97 atoms): 199 to 332 s each on 16 vCPUs (AMD EPYC, Intel Xeon).", "r²SCAN optical spectrum in VASP, 4 runs (97 atoms): 733 to 928 s each on 16 vCPUs (AMD EPYC, Intel Xeon).", "r²SCAN response to a field in VASP (again, by damped steps, as the Born charges had missed their sum rule) (97 atoms): 2,019 s on 16 vCPUs (Intel Xeon)."]}